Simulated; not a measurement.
{"formula": "ZnC4N6", "space_group": "Pnma", "property": "Bader charges", "method": {"name": "r²SCAN+rVV10, with Bader's analysis of the density", "program": "our DFT code", "known_error": "In our tests on over 100 crystals, our DFT code's and VASP's mean charges of an element differed by 0.01 e in the median, and by about 0.3 e at most, in perchlorates, where our DFT code's match a calculation with all the electrons."}, "notes": ["Sites are numbered by element in the order of the structure's list, and are given only where an element's atoms differ by 0.05 e or more.", "A Bader charge is not an oxidation state: in a salt it's usually smaller, and in an alloy it also counts how the atoms share the space.", "Our own script averages the atoms' charges, and gives any maximum of the density on a bond between two like atoms of a non-metal or metalloid to those atoms.", "The remaining notes are on the crystal's structure and ground state.", "The gap in r²SCAN+rVV10 is typically 20 to 30% too narrow, by our tests."], "structure": {"cell": {"a": 7.659, "b": 7.6, "c": 11.332}, "sites": [["Zn", "4c", 0.2163, 0.25, 0.1558], ["C", "4c", 0.0643, 0.25, 0.478], ["C", "4c", 0.3627, 0.25, 0.4724], ["C", "8d", 0.2258, 0.1007, 0.7755], ["N", "4c", 0.0042, 0.25, 0.0649], ["N", "4c", 0.1612, 0.25, 0.8039], ["N", "4c", 0.2155, 0.25, 0.5259], ["N", "4c", 0.4188, 0.25, 0.0525], ["N", "8d", 0.2261, 0.0425, 0.2569]], "relaxed_in": "r²SCAN+rVV10", "starting_structure": "a measured one from the Crystallography Open Database"}, "values": {"mean_charges_e": {"Zn": 1.38, "C": 1.86, "N": -1.47}, "charges_of_unlike_sites_e": {"N1": -1.45, "N2": -1.52, "N3": -1.54, "N4": -1.44, "N5": -1.44}, "mean_basin_volumes_Å3": {"Zn": 11.4, "C": 7.1, "N": 20.3}}, "ground_state": {"method": "r²SCAN+rVV10", "program": "our DFT code", "energy_above_hull_meV_per_atom": 293, "magnetic_order": "none"}, "run_times": {"this_property": ["Our DFT code, r²SCAN+rVV10 single point with Bader charges (44 atoms, 72 k-points): 20 s on 16 vCPUs (AMD EPYC)."]}}